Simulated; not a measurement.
{"formula": "NbFeSb", "space_group": "F-43m", "property": "electronic permittivity and Born charges", "method": {"name": "HSE06 perturbation theory, with the ions held, on the structure from r²SCAN", "program": "dft", "known_error": "In our tests of HSE06 on 19 crystals without moments, the electronic permittivity was typically 2% from the measured one, and at worst 35% too low."}, "notes": ["The indices and the reflectance, at normal incidence, hold well below the gap and above the vibrations, and the polarisability is by Clausius and Mossotti's relation.", "The structure's stability wasn't tested in HSE06.", "The values leave out spin–orbit coupling."], "caution": "Some of these results are doubtful; see the notes after them.", "values": {"electronic_permittivity": 19.9, "refractive_index": 4.46, "principal_refractive_indices": [4.456, 4.456, 4.456], "birefringence": 0.0, "reflectance_below_the_gap": 0.401, "electronic_polarisability_Å3_per_formula_unit": 10.7, "electronic_permittivity_tensor": [[19.9, 0, 0], [0, 19.9, 0], [0, 0, 19.9]], "born_charges_e": [{"site": "Nb", "mean": 4.95}, {"site": "Fe", "mean": -7.48}, {"site": "Sb", "mean": 2.54}]}, "structure": {"cell": {"a": 5.925}, "sites": [["Nb", "4a", 0, 0, 0], ["Fe", "4c", 0.25, 0.25, 0.25], ["Sb", "4b", 0.5, 0.5, 0.5]], "relaxed_in": "r²SCAN", "starting_structure": "a calculated one from the Materials Project"}, "ground_state": {"method": "r²SCAN", "program": "dft", "energy_above_hull_meV_per_atom": 0, "magnetic_order": "none"}, "notes_on_the_results": {"notes": ["Where the gap without exact exchange is narrow or closed, as it is here, HSE06's electronic permittivity can be far off.", "The remaining notes are on the crystal's structure and ground state.", "Without spin–orbit coupling, a narrow gap in r²SCAN of a compound of Sb, Te, Hg or Tl can be too wide as well as too narrow."]}, "run_times": {"this_property": ["HSE06 single point (3 atoms, 6×6×6 k-mesh): 7 s on 16 vCPUs (AMD EPYC).", "HSE06 DFPT permittivity and Born charges with their ground state (3 atoms, 6×6×6 k-mesh, 6×6×6 k-mesh for the field's response in a reduced basis, 3×3×3 k-mesh for the exact exchange in that response): 78 s on 16 vCPUs (AMD EPYC).", "Together these used 23 vCPU-minutes."]}}